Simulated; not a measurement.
{"formula": "ErPd2Si", "space_group": "Pnma", "property": "vacancy", "of": {"defect": "Pd vacancy", "charge": 0}, "method": {"name": "r²SCAN supercell, relaxed in a fixed cell", "program": "our DFT code", "known_error": "In 25 pure metals the vacancy's energy was 0.3 eV from the measured one on average and up to 1.1 eV off; no alloy or metallic compound was checked, and of magnetic compounds only two oxides, whose O vacancies were 0.3 and 0.9 eV too high."}, "notes": ["It is in a supercell of 64 atoms that repeats every 10.9 Å.", "The 4f electrons of Er are held in the core, so their moments are left out, and their number can't change beside a vacancy.", "In the compound the chemical potential of Pd is at most its element's, and wherever it is lower, the vacancy costs less by as much.", "The remaining notes are on the crystal's structure and ground state.", "Er is calculated as trivalent, with its 4f electrons held in the core, so their moment and levels are left out. Its PAW file is pslibrary's, regenerated with an added f projector that was set by agreement with VASP."], "values": {"formation_energy_with_its_atom_put_in_its_element_eV": 2.19, "the_same_with_no_atom_moved_eV": 2.33, "element_as": "fcc Pd (space group Fm-3m, ferromagnetic in r²SCAN, unlike the real metal; the moments lower that metal by about 10 meV per Pd atom)", "change_of_net_moment_without_4f_moments_muB": 0.0}, "structure": {"cell": {"a": 7.237, "b": 6.927, "c": 5.474}, "sites": [["Er", "4c", 0.0277, 0.25, 0.1427], ["Pd", "8d", 0.1785, 0.0515, 0.593], ["Si", "4c", 0.3778, 0.25, 0.858]], "relaxed_in": "r²SCAN", "starting_structure": "a calculated one from the Materials Project"}, "ground_state": {"method": "r²SCAN", "program": "our DFT code", "energy_above_hull_meV_per_atom": 0, "magnetic_order_without_4f_moments": "none"}, "notes_on_the_results": {"notes": ["Relaxing moves the nearest atoms: 3 Si by 0.03 Å inwards on average; 2 Pd by between 0.15 Å inwards and 0.01 Å outwards; 1 Er by 0.10 Å inwards.", "A learned potential (PET-OMat) gave DFT its first guess, and found no other low minimum by pushing the atoms around this vacancy."]}, "run_times": {"this_property": ["The learned potential PET-OMat, relaxations of a supercell with a vacancy (63 atoms, 1 defect position): 28 s on 16 vCPUs (AMD EPYC).", "Our DFT code, r²SCAN relaxation in a fixed cell, 2 runs (16 k-points, 4 steps): 66 s (63 atoms) and 73 s (64 atoms) on 16 vCPUs (AMD EPYC).", "Our DFT code, r²SCAN single point, 5 runs: from 20 s (16 atoms, 576 k-points) to 6.6 min (63 atoms, 144 k-points) on 16 vCPUs (AMD EPYC), summing to 11 min.", "Our DFT code, r²SCAN single point (16 atoms, 64 k-points): 14 s on 4 vCPUs (AMD EPYC).", "Together these used 3.8 vCPU-hours.", "Its runs, timed or not, include those on the perfect crystal, but not any shared ones behind its element's energy."]}}